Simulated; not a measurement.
{"formula": "Na3Ca2NbSe6", "space_group": "C2/m", "property": "band gap", "method": {"name": "HSE06, without phonons or spin–orbit coupling, but for the values that name the coupling", "program": "dft", "known_error": "In our tests on 150 semiconductors to which it gave 1 to 4 eV, HSE06 missed the measured gap by 0.3 eV on average, and was up to about 1 eV too narrow in ionic ones."}, "notes": ["The change that spin–orbit coupling makes to the gap is from HSE06 made self-consistent with it.", "In our tests on 16 gaps under 4 eV, HSE06 with the coupling was 0.2 eV narrower than measured on average, and it can be 1 eV narrower in an ionic crystal.", "Coordinates of k are in the reciprocal axes of the conventional cell."], "structure": {"cell": {"a": 7.036, "b": 12.19, "c": 7.169, "beta": 109.31}, "sites": [["Na", "2a", 0, 0, 0], ["Na", "4g", 0, 0.328, 0], ["Ca", "4h", 0, 0.1664, 0.5], ["Nb", "2d", 0, 0.5, 0.5], ["Se", "4i", 0.2748, 0, 0.7258], ["Se", "8j", 0.2281, 0.348, 0.7283]], "relaxed_in": "r²SCAN+rVV10", "starting_structure": "a calculated one from the Alexandria database"}, "values": {"band_gap_eV": 1.3, "gap_type": "indirect", "valence_top_at": "Γ", "conduction_bottom_at": "zone-boundary point k = (0.5, 0.5, −0.5)", "least_direct_gap_eV": 1.45, "least_direct_gap_at": "Γ", "band_gap_with_spin_orbit_eV": 1.15, "least_direct_gap_with_spin_orbit_eV": 1.29}, "ground_state": {"method": "r²SCAN+rVV10", "program": "dft", "energy_above_hull_meV_per_atom": 29, "band_gap_eV": 0.86, "magnetic_order": "none"}, "run_times": {"this_property": ["HSE06 single point with band energies, 2 runs (12 atoms): 28 s (18 k-points, bands at 5 k-points) and 32 s (4×4×4 k-mesh, bands at 1 k-point) on 16 vCPUs (Intel Xeon).", "HSE06 single point, 2 runs (12 atoms): 13 s (18 k-points) and 30 s (4×4×4 k-mesh) on 16 vCPUs (Intel Xeon).", "r²SCAN+SOC single point with band energies (12 atoms, 36 k-points, with a search for the band edges over many further k-points): 19 s on 16 vCPUs (Intel Xeon).", "HSE06+SOC single point with band energies (12 atoms, 18 k-points, bands at 1 k-point): 37 s on 32 vCPUs (Intel Xeon).", "r²SCAN single point, 2 runs (12 atoms): 10 s (36 k-points) and 23 s (135 k-points) on 4 vCPUs (Intel Xeon).", "r²SCAN single point with band energies (12 atoms, 100 k-points, bands at 151 k-points): 16 s on 16 vCPUs (Intel Xeon).", "r²SCAN single point with band energies (12 atoms, 100 k-points, bands at 13 k-points): 22 s on 4 vCPUs (Intel Xeon).", "Together these used 60 vCPU-minutes."]}}